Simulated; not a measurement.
{"formula": "LaAuBi2", "space_group": "I4/mmm", "property": "electric field gradients and quadrupole couplings", "method": {"name": "r²SCAN+rVV10", "program": "dft", "known_error": "These runs use's own PAW data, which differ from the ground state's."}, "notes": ["Spin–orbit coupling is left out, which can move the gradients at and beside Au and Bi. In our tests it moved some heavy elements' by next to nothing, and Bi's in Bi₂Se₃ by over half."], "caution": "Some of these results are doubtful; see the notes after them.", "structure": {"cell": {"a": 4.662, "c": 20.361}, "sites": [["La", "4e", 0, 0, 0.1302], ["Au", "4d", 0, 0.5, 0.25], ["Bi", "4c", 0, 0.5, 0], ["Bi", "4e", 0, 0, 0.3393]], "relaxed_in": "r²SCAN+rVV10", "starting_structure": "a calculated one from the Alexandria database"}, "values": {"sites": {"La": {"Vzz_1e21_V_per_m2": -0.62, "asymmetry": 0.0, "isotope": "139La", "quadrupole_coupling_size_MHz": 3.1, "highest_NQR_line_MHz": 0.665}, "Au": {"Vzz_1e21_V_per_m2": -3.7, "asymmetry": 0.0, "isotope": "197Au", "quadrupole_coupling_size_MHz": 48.9, "highest_NQR_line_MHz": 24.4}, "Bi1": {"Vzz_1e21_V_per_m2": -81.1, "asymmetry": 0.55, "Vzz_axis": "along c", "isotope": "209Bi", "quadrupole_coupling_size_MHz": 827, "highest_NQR_line_MHz": 134}, "Bi2": {"Vzz_1e21_V_per_m2": 43.5, "asymmetry": 0.0, "Vzz_axis": "along c", "isotope": "209Bi", "quadrupole_coupling_size_MHz": 444, "highest_NQR_line_MHz": 74.0}}}, "ground_state": {"method": "r²SCAN+rVV10", "program": "dft", "energy_above_hull_meV_per_atom": 66, "magnetic_order": "none"}, "notes_on_the_results": {"notes": ["The gradients are for atoms at rest. Vzz is the tensor's principal value of largest size. A coupling is the size of eQVzz/h, for the isotope's tabulated quadrupole moment Q (Stone, IAEA, INDC(NDS)-0833, 2021, and for Bi arXiv:2503.19488). A site's number counts its element's sites in the structure's order.", "By Löwdin's projections in the DFT code, Bi1's p orbital along the axis of Vzz holds 1.36 electrons, and the two across it 0.99 each on average; Bi2's p orbital along the axis of Vzz holds 1.11 electrons, and the two across it 1.22 each on average. These counts move charge from anions to cations, so they compare only between sites with like neighbours, and to about 0.03 electron. In our tests such counts followed large changes of a gradient, but not always those of about 10%.", "The gradient at Au is less sure than the known error says. Those of linear gold(I) were 11 to 38% too small, and those of square-planar gold(III) up to 1.9 mm/s off, most of all where the measured one is near zero.", "At La and Au, a coarser mesh of k-points may change the gradient by up to a quarter, or by 0.04 × 10²¹ V/m² where it is small.", "The remaining notes are on the crystal's structure and ground state.", "Another structure of this formula, one from the Materials Project in space group P4/nmm, lies 12 meV per atom below the crystal."]}, "run_times": {"this_property": ["r²SCAN+rVV10 single point with electric field gradients (8 atoms, 1,944 k-points): 81 s on 4 vCPUs (Intel Xeon).", "r²SCAN+rVV10 single point with electric field gradients on a coarser k-mesh as a check (8 atoms, 1,125 k-points): 73 s on 4 vCPUs (Intel Xeon).", "r²SCAN+rVV10 single point (8 atoms, 512 k-points): 34 s on 4 vCPUs (AMD EPYC).", "Together these used 13 vCPU-minutes."]}}